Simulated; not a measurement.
{"formula": "PbFeGe3O7(OH)2·H2O", "space_group": "P2_1/m", "property": "relaxed structure and formation energy", "method": {"name": "r²SCAN+U (U = 2.5 eV on Fe)", "program": "our DFT code", "known_error": "On oxides and halides with a U in our tests, it missed measured formation enthalpies by 0.03 eV per atom and volumes by 1% on average. Its competing phases and elements may have used any of our builds. Put on one zero, their energies agreed within 0.13 meV per atom in nine of ten, but about one magnetic run in fifty ended in another state."}, "notes": ["A learned potential took the relaxation's first steps, and DFT finished it. No distortion of lower symmetry was looked for, except any that an order of spins or orbitals brings, so the crystal may be unstable against one.", "The values with spin–orbit coupling rest on a further run, with no atom moved and the spins started along c. All the others leave it out. In our tests on six compounds, our DFT code and VASP differed by 0.01 eV per atom on average in the coupling's effect on the formation energy.", "The hull is built from a list of measured and predicted phases of these elements, in the same method. Most of those were relaxed by a learned potential and then loosely by DFT, which in a few left the potential's cell as it was.", "The energies of the metals with a U, and of O₂, F₂ and Cl₂, each have a shift that is fitted to measured formation enthalpies.", "The formation energy leaves out zero-point energy, which matters with so much hydrogen.", "A label such as Ge1 counts that element's sites, in the structure's order.", "Our list of phases has no other structure of this formula, so none was compared.", "Its gap is called direct or indirect in the zone of the magnetic cell, which is twice as large as the crystal's primitive cell and folds its bands.", "In our tests on oxides, the gap in r²SCAN with a U missed measured ones by 0.5 eV on average, and was about as often too wide as too narrow.", "With spin–orbit coupling a gap in r²SCAN+U is usually too narrow, so it needn't be nearer the real one than the gap without.", "r²SCAN+U can choose the wrong magnetic order, or give one to a crystal that really has none."], "caution": "Some of these results are doubtful; see the notes after them.", "values": {"formation_energy_eV_per_atom": -1.588, "energy_above_hull_meV_per_atom": 0, "band_gap_eV": 2.69, "gap_is_direct": true, "least_direct_gap_eV": 2.69, "density_g_per_cm3": 5.31, "volume_Å3_per_atom": 10.61, "magnetic_order": "antiferromagnetic", "kind_of_order_is_decided_in_this_method": true, "net_moment_μB_per_formula_unit": 0.0, "formation_energy_with_spin_orbit_eV_per_atom": -1.568, "band_gap_with_spin_orbit_eV": 2.48, "dimensions_of_bonding": 3, "is_polar": false, "nearest_neighbours_Å": {"O–H": 0.98, "Ge–O": 1.74, "Fe–O": 2.05, "Pb–O": 2.5}, "neighbours": {"Pb": "6 O at 2.50 to 2.73 Å [PbO₆ octahedron, angles 78 to 109°; 3 more O at 3.16 to 3.22 Å]", "Fe": "6 O (2 at 2.05, 2 at 2.16 and 2 at 2.22 Å) [FeO₆ octahedron, angles 71 to 109°]", "Ge1": "6 O (2 at 1.87, 2 at 1.90 and 2 at 1.92 Å) [GeO₆ octahedron, angles 85 to 95°]", "Ge2": "4 O (1 at 1.74, 1 at 1.75 and 2 at 1.77 Å) [GeO₄ tetrahedron, angles 100 to 116°]", "O1 and O5": "2 Ge at 1.75 to 1.92 Å (118 to 137° apart) and 1 Pb at 2.64 to 2.73 Å", "O2": "2 H at 0.98 Å (111° apart) and 1 Pb at 2.60 Å", "O3": "1 Ge at 1.74 Å, 1 Fe at 2.05 Å (Ge–O–Fe 118°) and 1 Pb at 2.50 Å", "O4": "2 Ge at 1.77 and 1.90 Å (128° apart) and 1 Fe at 2.22 Å", "O6": "1 H at 0.98 Å, 1 Ge at 1.87 Å and 1 Fe at 2.16 Å (Ge–O–Fe 104°)", "H1 and H2": "1 O at 0.98 Å, facing 1 O at 1.83 to 1.85 Å (O–H···O 151 to 152°)"}, "shortest_distances_of_other_pairs_Å": {"Ge–Ge": 3.15, "Fe–Ge": 3.17, "Pb–Ge": 3.75, "Pb–Fe": 3.77}, "lowest_mixture_of_other_formulas": [{"formula": "H2O", "space_group": "Cmc2_1", "share_of_atoms": 0.316, "formation_energy_eV_per_atom": -1.094, "structure_is_from": "the Materials Project"}, {"formula": "PbGeO3", "space_group": "R-3", "share_of_atoms": 0.263, "formation_energy_eV_per_atom": -1.736, "structure_is_from": "the Materials Project"}, {"formula": "GeO2", "space_group": "P4_2/mnm", "share_of_atoms": 0.237, "formation_energy_eV_per_atom": -1.917, "structure_is_from": "the Materials Project"}, {"formula": "Fe2GeO4", "space_group": "Fd-3m", "share_of_atoms": 0.184, "formation_energy_eV_per_atom": -1.718, "structure_is_from": "the Materials Project"}], "energy_above_that_mixture_meV_per_atom": -15}, "structure": {"cell": {"a": 5.414, "b": 13.59, "c": 5.91, "beta": 111.95}, "sites": [["Pb", "2e", 0.3234, 0.25, 0.149], ["Fe", "2a", 0, 0, 0], ["Ge", "2d", 0.5, 0, 0.5], ["Ge", "4f", 0.0023, 0.629, 0.4639], ["O", "2e", 0.0735, 0.25, 0.4739], ["O", "2e", 0.6835, 0.25, 0.9559], ["O", "4f", 0.1387, 0.1129, 0.8514], ["O", "4f", 0.1596, 0.0616, 0.3749], ["O", "4f", 0.3468, 0.6111, 0.5999], ["O", "4f", 0.3965, 0.5565, 0.1893], ["H", "4f", 0.3457, 0.6906, 0.1447], ["H", "4f", 0.4552, 0.0601, 0.867]], "relaxed_in": "r²SCAN+U (U = 2.5 eV on Fe)", "before_relaxation": {"source": "a calculated one from the Materials Project", "space_group": "P2_1/m", "cell": {"a": 5.48, "b": 13.75, "c": 6.017, "beta": 112.16}, "sites": [["Pb", "2e", 0.3233, 0.25, 0.147], ["Fe", "2a", 0, 0, 0], ["Ge", "2d", 0.5, 0, 0.5], ["Ge", "4f", 0.002, 0.6291, 0.463], ["O", "2e", 0.0679, 0.25, 0.4679], ["O", "2e", 0.6739, 0.25, 0.9488], ["O", "4f", 0.1456, 0.113, 0.8509], ["O", "4f", 0.1588, 0.0623, 0.3742], ["O", "4f", 0.3472, 0.6113, 0.6002], ["O", "4f", 0.3897, 0.5576, 0.1902], ["H", "4f", 0.3477, 0.6904, 0.15], ["H", "4f", 0.4598, 0.0653, 0.863]]}}, "measured": ["Measured at an unlisted temperature: a = 5.403 Å, b = 13.615 Å, c = 5.828 Å and β = 111.76° (Origlieri et al., American Mineralogist, 2012; COD 9015207). The relaxed volume is 1.3% larger. In the measured cell, the relaxed fractional coordinates put every atom but H within 0.09 Å of its measured place, and every H within 0.36 Å. A measured place of H is often rough, above all where it was found with X-rays, which hardly see H and put it too near the atom that it is bonded to."], "notes_on_the_results": {"notes": ["Through its 6 O, Pb shares corners with 2 Fe and 8 Ge. Through its 6 O, Fe shares edges with 2 Ge, and corners with 2 Pb and 4 Ge. Through its 6 O, Ge1 shares edges with 2 Fe, and corners with 2 Pb and 4 Ge (Ge–O–Ge 118 to 128°). Through its 4 O, Ge2 shares corners with 3 Pb, 2 Fe and 3 Ge (Ge–O–Ge 118 to 137°).", "The formation energy is relative to fcc Pb, Fe's fitted energy, diamond Ge, O₂'s fitted energy and H₂ molecules.", "The relaxed crystal is itself among the listed phases, one from the Materials Project, and the Materials Project or the COD lists a sample in its space group.", "Occupations of the d shells' natural orbitals, out of 1 for each spin, with U = 2.5 eV on Fe: Fe, majority 1.00 × 2, 0.99 × 3 and minority 0.98, 0.13, 0.07, 0.03 × 2.", "The electrons with a U may settle in several states, and this is the lowest that a search found in this cell.", "Its band edges weren't searched for again with spin–orbit coupling, so its gap with that may be too wide."]}, "run_times": {"relaxation_and_ground_state": ["The learned potential PET-OMat, first guess at the structure, which DFT may not use (38 atoms): 19 s on 4 vCPUs (Intel Xeon).", "Our DFT code, r²SCAN+U single point, 22 runs (spin-polarised): from 12 s (38 atoms, 24 k-points, light settings) to 34 s (76 atoms, 20 k-points, light settings) on 16 vCPUs, summing to 7.1 min.", "Our DFT code, r²SCAN+U single point (38 atoms, 24 k-points, light settings): 21 s on 4 vCPUs (AMD EPYC).", "Our DFT code, r²SCAN+U search for the lowest filling of the orbitals (38 atoms, 10 k-points, spin-polarised, light settings): 3.4 min on 4 vCPUs (AMD EPYC).", "Our DFT code, r²SCAN+U search for the lowest filling of the orbitals (76 atoms, 4 k-points, spin-polarised, light settings): 41 s on 16 vCPUs (AMD EPYC).", "Our DFT code, r²SCAN+U relaxation, 4 runs (spin-polarised): from 41 s (38 atoms, 24 k-points, 8 steps) to 64 s (76 atoms, 48 k-points, 2 steps) on 16 vCPUs (AMD EPYC), summing to 3.4 min.", "Our DFT code, r²SCAN+U single point with band energies, 3 runs (76 atoms, spin-polarised): from 39 s (8 k-points, bands at 9 k-points) to 85 s (48 k-points, bands at 28 k-points) on 16 vCPUs, summing to 3.1 min.", "Our DFT code, r²SCAN+U+SOC single point with band energies (76 atoms, 8 k-points, bands at 9 k-points): 2.0 min on 16 vCPUs (AMD EPYC).", "Together these used 4.6 vCPU-hours."]}}